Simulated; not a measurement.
{"formula": "Tl3AsSe3", "space_group": "R3m", "property": "an insulator's band gap by Slater's half-occupation idea, a semilocal stand-in for GW", "method": {"name": "the DFT-1/2 method, starting from the crystal as relaxed in r²SCAN+rVV10", "program": "VASP 6.6.1; Quantum ESPRESSO 7.5 for the free atoms' tabulated potentials", "run_in": "PBEsol-1/2", "in_general": "Ferreira, Marques and Teles's method (2008) adds to PBEsol the change in an atom's potential on losing half an electron, cut off to give the widest gap. It is self-consistent, without spin–orbit coupling. Against Tran and Blaha's measured gaps (2017), ours average 0.3 eV too wide for 32 semiconductors (at worst 1.0), and too narrow for five wide-gap oxides (0.5), seven wide-gap halides (1.0), and copper(I) oxide and halides (0.9). Quantum ESPRESSO's atomic code gives that change in the potential, and VASP the levels. Our own scripts trim the change, add it to the PAW data, choose the shells and radii, and find the band edges.", "caveats": ["Its base functional and its rule for d shells were kept here partly because the alternatives overshot measured gaps further, and this crystal may have been among those compared."]}, "structure": {"cell": {"a": 9.901, "c": 7.114}, "sites": [["Tl", "9b", 0.1288, 0.8712, 0], ["As", "3a", 0, 0, 0.5906], ["Se", "9b", 0.1257, 0.8743, 0.4428]], "relaxed_in": "r²SCAN+rVV10", "starting_structure": "a calculated one from the Materials Project"}, "values": {"band_gap_in_PBEsol-1/2_in_eV": 1.55, "excess_of_the_least_direct_gap_over_the_band_gap_in_PBEsol-1/2_in_eV": 0.08}, "notes_on_the_results": {"notes": ["Band gap in PBEsol-1/2, by VASP, on the structure that r²SCAN+rVV10 gave: 1.55 eV, indirect, from Γ to the zone-boundary point k = (0, 1, 0.5). The least direct gap is 1.62 eV, at the zone-boundary point k = (0, 1, 0.5). Here k is in the reciprocal axes of the conventional cell.", "In plain PBEsol, the valence top's projection on the atoms' orbitals is 60% Se p and 36% Tl s. Half an electron was taken from each of Se 4p and Tl 6s.", "The radii were scanned on a coarser k-mesh, where plain PBEsol gives a gap of 0.47 eV. With Se 4p's potential cut off at 1.65, 1.93 and 2.25 Å, the gap is 1.43, 1.55 and 1.44 eV, against 0.67 without it, so 1.93 Å was taken. With Tl 6s's potential cut off at 1.16, 1.36 and 1.59 Å, the gap is 1.46, 1.55 and 1.47 eV, against 1.26 without it, so 1.37 Å was taken, at the peak of a curve through those.", "With the correction, the projection is 62% Se p and 27% Tl s at the valence top, and 36% Tl p, 22% As p, 22% Se p and 12% As s at the conduction bottom. Spin–orbit coupling, which is left out, would lower a bottom of Tl p and narrow the gap.", "Band gap in r²SCAN+rVV10 itself, by our DFT code in the ground state: 0.74 eV, direct, at the zone-boundary point k = (0, 1, 0.5)."]}, "run_times": {"this_calculation": ["VASP, PBEsol-1/2 ground state and band-edge search, with the coarser runs that choose the correction (7 atoms, 100 k-points): 3.9 min on 16 vCPUs (AMD EPYC)."]}}